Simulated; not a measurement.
{"formula": "Fe2O3", "space_group": "R-3c", "property": "relaxed structure and ground state", "method": {"name": "optB86b-vdW", "program": "VASP 6.6.1", "in_general": "The crystal is relaxed with density functional theory in VASP, a plane-wave PAW code, using optB86b-vdW, a nonlocal van der Waals functional, with spin. DFT starts from a learned potential's guess (PET-MAD or PET-OMat) where that lies near the starting structure, and from the starting structure too where the guess goes far. A few collinear magnetic orders are tried wherever a moment survives, and the relaxation keeps the starting symmetry unless such an order lowers it. All this is at 0 K, for perfectly ordered crystals, without zero-point energy, spin–orbit coupling or a Hubbard U. VASP gives the energies, forces and stresses, and our own optimiser moves the atoms and the cell, with the stress corrected for the finite cutoff.", "caveats": ["This functional's exchange is a GGA's, which makes a magnetic insulator's gap far too narrow, or closes it. In our test rev-vdW-DF2 gave NiCl₂ 1.0 eV, where HSE06 gave 4.2."]}, "notes": ["This functional's exchange is a GGA's, which makes a magnetic insulator's gap far too narrow, or closes it. In our test rev-vdW-DF2 gave NiCl₂ 1.0 eV, where HSE06 gave 4.2."], "caution": "Some of these results are doubtful; see the notes after them.", "values": {"volume_Å3_per_atom": 9.79, "density_g_per_cm3": 5.42, "band_gap_eV": 0.48, "least_direct_gap_eV": 0.49, "magnetic_order": "antiferromagnetic", "net_spin_moment_μB_per_formula_unit": 0.0, "largest_atomic_spin_moment_μB": 3.25}, "structure": {"cell": {"a": 4.97, "c": 13.73}, "sites": [["Fe", "12c", 0, 0, 0.1444], ["O", "18e", 0.3091, 0, 0.25]], "relaxed_in": "optB86b-vdW", "starting_structure": "a measured one from the Crystallography Open Database", "before_relaxation": {"space_group": "R-3c", "cell": {"a": 5.036, "c": 13.747}, "sites": [["Fe", "12c", 0, 0, 0.1448], ["O", "18e", 0.3061, 0, 0.25]]}}, "measured": ["Measured at an unlisted temperature: a = 5.036 Å and c = 13.747 Å (Maslen et al., Acta Crystallographica B, 1994; COD 2101167). The relaxed volume is 2.7% smaller. In the measured cell, the relaxed fractional coordinates put every atom within 0.02 Å of its measured place."], "notes_on_the_results": {"notes": ["Relaxed Fe₂O₃: space group R-3c, 10 atoms in the primitive cell, 9.79 Å³ per atom, 5.42 g/cm³", "Neighbours: Fe has 6 O (3 at 1.91 and 3 at 2.11 Å) [FeO₆ octahedron, uneven bonds, angles 78 to 102°]. O has 4 Fe (2 at 1.91 and 2 at 2.11 Å). The shortest Fe–Fe distance is 2.90 Å.", "Elemental Fe couldn't be calculated in optB86b-vdW, so there is no formation energy.", "Magnetism: undecided, since the states that were compared may fill their orbitals differently. The results here are for the one that ends lowest, which is antiferromagnetic, with no net moment. Spins are opposed in all of the Fe–Fe pairs at 2.90 Å and in none at 2.93 Å. The moments within atomic spheres, whose radii are about 0.4 of each atom's shortest bond and so grow with it, are Fe ±3.25 μB.", "This is the lowest state found from 28 collinear starts. On one structure close to the final one, rougher runs with fewer k-points give the states these energies in meV per Fe, by the share of Fe–Fe pairs that are opposed: this order (all at 2.90 Å, none at 2.93 Å and all at 3.67 Å), −468; none at 2.90 Å, half at 2.93 Å and half at 3.67 Å, −334; all at 2.90 Å, all at 2.93 Å and none at 3.67 Å, −249; none at 2.90 Å, all at 2.93 Å and all at 3.67 Å, −212; parallel (2.5 μB on Fe), 0. With each relaxed and with the full k-points, this state lies 118 meV per Fe below parallel spins. The list leaves out further states, from −86 up. In the list, the states at −334, −212 and 0 are metals.", "The starting symmetry leaves electrons in a partly filled degenerate level, which this order's lower symmetry splits. Parallel spins weren't found with it split alike, so the difference between the two isn't a coupling of spins alone, and isn't counted as one.", "Band gap (optB86b-vdW): 0.48 eV, indirect, from a point near k = (0.12, 0.48, 0.12) to a point near k = (0.44, 0, 0.87). At their nearest, the two edges' k-points lie 0.19 Å⁻¹ apart. The least direct gap is 0.49 eV, at a point near k = (0.11, 0.49, 0.16). Here k is in the reciprocal axes of the conventional cell."]}, "run_times": {"this_calculation": ["VASP, optB86b-vdW single point, 26 runs (10 atoms): from 55 s (100 k-points, spin-polarised, light settings) to 4.8 min (675 k-points, spin-polarised) on 16 vCPUs, summing to 43 min.", "VASP, optB86b-vdW single point, 10 runs (spin-polarised, light settings): from 2.3 min (20 atoms, 81 k-points) to 28 min (20 atoms, 100 k-points) on 32 vCPUs, summing to 83 min.", "The learned potential PET-OMat, finite-difference Hessian to precondition DFT's relaxation, 7 runs: from 7 s to 11 s (both of those: 10 atoms) on 4 vCPUs (AMD EPYC), summing to 58 s.", "VASP, optB86b-vdW relaxation, 4 runs (10 atoms, spin-polarised): from 2.3 min (245 k-points, 2 steps) to 16 min (6×6×6 k-mesh, 7 steps) on 16 vCPUs, summing to 39 min.", "VASP, optB86b-vdW relaxation, 3 runs (spin-polarised): from 15 min (20 atoms, 120 k-points, 6 steps) to 2.4 h (40 atoms, 60 k-points, 7 steps) on 32 vCPUs, summing to 3.0 h.", "VASP, optB86b-vdW single point with band energies (10 atoms, 6×6×6 k-mesh, bands at 401 k-points, spin-polarised): 14 min on 16 vCPUs (AMD EPYC).", "Together these used 166 vCPU-hours."]}}